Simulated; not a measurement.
{"formula": "NbOF3", "space_group": "Cmcm", "property": "Seebeck coefficient against doping and temperature", "of": {"carriers": "electrons"}, "method": {"name": "Boltzmann equation at a constant relaxation time, on r²SCAN's bands with spin–orbit coupling and without rVV10", "program": "The DFT code and BoltzTraP2 26.3.1", "known_error": "In our only tests with gaps over 1 eV in r²SCAN, on three oxides and TiCoSb, whose gaps reach 2.2 eV, it fell short of all 14 measured coefficients, typically by a third."}, "notes": ["BoltzTraP2 interpolated the bands from 351 k-points that symmetry leaves distinct, and misses further points near the edges by about 1 meV.", "Each mass is that of one parabolic band with as many electrons and the same conductivity or Seebeck coefficient.", "While one sign of carrier conducts, the coefficient depends on how the relaxation time changes with energy, and not on its length. The second set of values has scattering in proportion to the density of states, which in doped crystals missed measurements by more, nearly always falling short, and sometimes had the wrong sign.", "The highest power factor is sought among the dopings of 10¹⁷ to 10²¹ per cm³ that give the coefficient the carriers' own sign, and leave the Fermi level within 0.5 eV of the gap.", "Doping only moves the Fermi level in the static crystal's bands, which is crude at 10²¹ per cm³. Phonon drag and polarons are left out, and whether the crystal can be so doped or so heated isn't calculated.", "The remaining notes are on the crystal's structure and ground state.", "In a wide-gap oxide of Ti, V, Nb, Ta, Mo or W, the gap in r²SCAN+rVV10 is typically 0 to 15% below the measured edge of absorption, by our tests."], "caution": "Some of these results are doubtful; see the notes after them.", "values": {"net_doping_per_cm3": [1e+18, 1e+19, 1e+20, 1e+21], "seebeck_coefficient_microvolt_per_K": {"300 K": [-572, -374, -183, -34], "600 K": [-641, -442, -245, -66], "900 K": [-678, -479, -281, -93]}, "seebeck_coefficient_with_scattering_by_density_of_states_microvolt_per_K": {"300 K": [-532, -337, -162, -30], "600 K": [-622, -425, -231, -58], "900 K": [-663, -465, -268, -82]}, "seebeck_coefficient_by_axis_microvolt_per_K": {"a": {"300 K": [-493, -295, -101, 6], "600 K": [-554, -356, -158, 1], "900 K": [-590, -391, -193, -14]}, "b": {"300 K": [-572, -374, -182, -33], "600 K": [-640, -441, -244, -64], "900 K": [-676, -477, -279, -90]}, "c": {"300 K": [-573, -375, -183, -35], "600 K": [-642, -443, -246, -68], "900 K": [-679, -481, -283, -95]}}, "conductivity_over_relaxation_time_1e18_per_ohm_m_s": {"300 K": [0.042, 0.42, 4.2, 38], "600 K": [0.041, 0.41, 4.1, 37], "900 K": [0.04, 0.4, 3.9, 37]}, "conductivity_over_relaxation_time_by_axis_1e18_per_ohm_m_s": {"a": {"300 K": [0.00044, 0.0042, 0.03, 0.046], "600 K": [0.00022, 0.0021, 0.017, 0.045], "900 K": [0.00014, 0.0014, 0.012, 0.042]}, "b": {"300 K": [0.046, 0.46, 4.5, 41], "600 K": [0.044, 0.44, 4.4, 40], "900 K": [0.042, 0.42, 4.2, 38]}, "c": {"300 K": [0.081, 0.81, 8.0, 74], "600 K": [0.078, 0.78, 7.8, 73], "900 K": [0.076, 0.76, 7.6, 71]}}, "fermi_level_above_the_conduction_band_bottom_eV": {"300 K": [-0.11, -0.05, 0.03, 0.22], "600 K": [-0.27, -0.15, -0.02, 0.22], "900 K": [-0.44, -0.26, -0.07, 0.21]}, "conductivity_mass_in_electron_masses": {"300 K": [0.66, 0.67, 0.67, 0.74], "600 K": [0.69, 0.69, 0.69, 0.75], "900 K": [0.71, 0.71, 0.72, 0.77]}, "seebeck_mass_in_electron_masses": {"300 K": [1.8, 1.8, 1.8, 1.1], "600 K": [1.6, 1.6, 1.5, 1.1], "900 K": [1.4, 1.4, 1.4, 1.1]}, "highest_power_factor_over_relaxation_time_1e10_W_per_m_K2_s": {"300 K": 14, "600 K": 29, "900 K": 42}, "doping_at_that_power_factor_per_cm3": {"300 K": 1e+20, "600 K": 3e+20, "900 K": 4e+20}, "seebeck_coefficient_at_that_power_factor_microvolt_per_K": {"300 K": -158, "600 K": -168, "900 K": -171}, "gap_of_these_bands_eV": 3.05}, "structure": {"cell": {"a": 8.184, "b": 5.575, "c": 5.615}, "sites": [["Nb", "4c", 0, 0.2236, 0.25], ["O", "4a", 0, 0, 0], ["F", "4b", 0, 0.5, 0], ["F", "8g", 0.224, 0.2902, 0.25]], "relaxed_in": "r²SCAN+rVV10", "starting_structure": "a calculated one from the Open Quantum Materials Database"}, "ground_state": {"method": "r²SCAN+rVV10", "program": "dft", "energy_above_hull_meV_per_atom": 0, "magnetic_order": "none"}, "notes_on_the_results": {"notes": ["The bands have a gap of 3.05 eV, against a gap of 3.06 eV without spin–orbit coupling.", "Within 0.3 eV of their bottom, the conduction bands have minima at the zone-boundary point k = (1, 0, 0) (one valley). Here k is in the reciprocal axes of the conventional cell. Valleys with a barrier of under 15 meV between them count as one.", "The values without an axis are for grains of all orientations side by side. It can conduct under 5% as well along a as it does at best, so the coefficient there is of little use."]}, "run_times": {"this_property": ["r²SCAN single point, 2 runs (10 atoms): 5 s (72 k-points) and 8 s (300 k-points) on 4 vCPUs (AMD EPYC).", "r²SCAN single point with band energies, 2 runs (10 atoms, 72 k-points): 7 s (bands at 4 k-points) and 9 s (bands at 92 k-points) on 4 vCPUs (AMD EPYC).", "r²SCAN+SOC single point with band energies, 3 runs (10 atoms, 72 k-points): from 9 s (bands at 60 k-points) to 19 s (bands at 177 k-points) on 16 vCPUs (AMD EPYC), summing to 43 s.", "BoltzTraP2, band interpolation and Boltzmann transport (10 atoms, 7 bands, 351 irreducible k-points): 5 s on 4 vCPUs (Intel Xeon).", "BoltzTraP2, band interpolation and search for valleys (10 atoms, 7 bands, 351 irreducible k-points): 3 s on 4 vCPUs (Intel Xeon).", "Together these used 14 vCPU-minutes."]}}